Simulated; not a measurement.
{"formula": "BaPd3Zn9", "space_group": "C2/m", "property": "Bader charges", "method": {"name": "r²SCAN, with Bader's analysis of the density", "program": "our DFT code", "known_error": "In our tests on over 100 crystals, our DFT code's and VASP's mean charges of an element differed by 0.01 e in the median, and by about 0.3 e at most, in perchlorates, where our DFT code's match a calculation with all the electrons."}, "notes": ["Sites are numbered by element in the order of the structure's list, and are given only where an element's atoms differ by 0.05 e or more.", "A Bader charge is not an oxidation state: in a salt it's usually smaller, and in an alloy it also counts how the atoms share the space.", "Our own script averages the atoms' charges, and gives any maximum of the density on a bond between two like atoms of a non-metal or metalloid to those atoms.", "Electrons between the atoms, as in an electride, count as an atom's unless the density has a maximum there."], "values": {"mean_charges_e": {"Ba": 1.2, "Pd": -0.66, "Zn": 0.09}, "charges_of_unlike_sites_e": {"Pd1": -0.75, "Pd2": -0.62, "Zn1": 0.0, "Zn2": 0.09, "Zn3": 0.11}, "mean_basin_volumes_Å3": {"Ba": 23.9, "Pd": 18.8, "Zn": 15.3}}, "structure": {"cell": {"a": 5.257, "b": 12.728, "c": 6.962, "beta": 110.62}, "sites": [["Ba", "2a", 0, 0, 0], ["Pd", "2c", 0, 0, 0.5], ["Pd", "4e", 0.25, 0.25, 0], ["Zn", "2d", 0, 0.5, 0.5], ["Zn", "8j", 0.1147, 0.3782, 0.2432], ["Zn", "8j", 0.1551, 0.1804, 0.352]], "relaxed_in": "r²SCAN", "starting_structure": "a calculated one from the Alexandria database"}, "ground_state": {"method": "r²SCAN", "program": "our DFT code", "energy_above_hull_meV_per_atom": 100, "magnetic_order": "none"}, "run_times": {"this_property": ["Our DFT code, r²SCAN single point with Bader charges (13 atoms, 450 k-points): 40 s on 16 vCPUs (Intel Xeon)."]}}